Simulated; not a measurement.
{"formula": "Cs2LiCuF6", "space_group": "P-3m1", "property": "refractive index and optical absorption", "method": {"name": "r²SCAN by independent particles, moved to HSE06's gap, without excitons, local fields, phonons or spin–orbit coupling", "program": "dft", "known_error": "We have no test on magnets, and in our tests on 54 other crystals with direct gaps over 1.2 eV, it missed the refractive index measured below the gap by 3% on average."}, "notes": ["In a magnet one shift for all transitions is crude, and those within an ion's own shell, which colour many such crystals, are missing.", "The onsets share the error of HSE06's gap. In our tests on 44 magnetic insulators of 3d metals, HSE06 missed the measured gap, mostly an edge of absorption, by 0.7 eV on average, and was usually too wide.", "The remaining notes are on the crystal's structure and ground state.", "r²SCAN can choose the wrong magnetic order, or give one to a crystal that really has none."], "caution": "The crystal's structure or ground state is in some doubt; see the notes after the results.", "values": {"refractive_index_at_long_wavelengths": 1.57, "electronic_permittivity": 2.45, "refractive_index_at_589_nm": 1.59, "refractive_index_at_589_nm_by_polarisation": {"across c": 1.58, "along c": 1.61}, "birefringence_at_long_wavelengths": 0.027, "birefringence_at_589_nm": 0.033, "abbe_number": 29, "onset_of_direct_absorption_at_1_per_μm_eV": 4.5, "onset_above_band_gap_eV": 0.27, "onset_of_direct_absorption_at_10_per_μm_eV": 4.64, "direct_absorption_at_589_nm_per_μm": 0, "efficiency_of_an_ideal_solar_cell_0.5_μm_thick_by_direct_absorption_percent": 0.0}, "structure": {"cell": {"a": 6.209, "c": 5.007}, "sites": [["Cs", "2d", "1/3", "2/3", 0.2352], ["Li", "1a", 0, 0, 0], ["Cu", "1b", 0, 0, 0.5], ["F", "6i", 0.1393, 0.8607, 0.7321]], "relaxed_in": "r²SCAN", "starting_structure": "a calculated one, made by putting other elements into a structure from the Materials Project or the Crystallography Open Database and relaxing it with the learned potential PET-OMat"}, "ground_state": {"method": "r²SCAN", "program": "dft", "energy_above_hull_meV_per_atom": 0, "magnetic_order": "ferromagnetic", "kind_of_order_is_decided_in_this_method": false}, "notes_on_the_results": {"notes": ["Every transition is moved up by 1.69 eV, which makes the least direct gap 4.44 eV, as in HSE06. The band gap in HSE06 is 4.22 eV, and without a phonon or the flip of a spin nothing is absorbed between the two.", "The transition across r²SCAN's least direct gap, at A, is forbidden or nearly so: its Kane energy 2|p|²/m is under 0.01 eV. The first transition at that point whose mean Kane energy is 1 eV or more lies 1.57 eV higher.", "The polarisations' onsets lie close together: their spread, from where one reaches 1 per μm to where all do, is 0.01 eV.", "Up to 11 eV, the mean ε₂, smoothed by 0.1 eV, has peaks of 2.6 at 4.8 eV, 0.81 at 5.4 eV, 4.1 at 6.3 eV and 1.6 at 6.7 eV.", "The remaining notes are on the crystal's structure and ground state.", "The magnetic order is undecided, since the lowest states are too close to rank with confidence.", "Without a U, the gap in r²SCAN of a compound with moments on an open d shell can be several times too narrow."]}, "run_times": {"this_property": ["HSE06 single point (10 atoms, 48 k-points, spin-polarised): 15 s on 16 vCPUs (AMD EPYC).", "r²SCAN single point with independent-particle optics (10 atoms, 252 k-points, 63-point k-mesh for the optics, 77 bands, k·p interpolation between the k-points, spin-polarised): 38 s on 4 vCPUs (AMD EPYC).", "r²SCAN single point with independent-particle optics (10 atoms, 252 k-points, 1 k-point for the optics, 18 empty bands, spin-polarised): 35 s on 4 vCPUs (AMD EPYC).", "Together these used 8.9 vCPU-minutes."]}}